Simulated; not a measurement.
{"fragment": "CH3N(CH)CH3", "formula": "C3H7N", "face": "CoAl(110)", "about": "Part of a network of reactions for the thermal atomic layer deposition of CoAl on itself. The slab was cut from the crystal at rev-vdW-DF2's lattice (a = 2.839 Å), and is 6.2 Å thick, with its lowest 50% of atoms held and Al and Co outermost. It's the face that NiAl and RhAl have lowest in rev-vdW-DF2, and its surface energy is 5% above that of CoAl's own lowest, (210), at the middle of the film's range of chemical potentials. In rev-vdW-DF2's tests of this slab with Cl, CO and an adatom, a finer k-mesh than the energies' moved an energy of adsorption by up to 0.02 eV (0.8%), a wider cell (where the site was the same) by 0.006 eV (0.3%), and more held layers by 0.04 eV (1.9%), where the percentages are of those energies' mean size. The clean slab has no moment in rev-vdW-DF2, but r²SCAN+rVV10 has a magnetic state that is 41 meV an atom lower, which isn't used.", "method": "Plane-wave PAW DFT. rev-vdW-DF2 made the structures and vibrations, from starts that learned potentials proposed, and r²SCAN+rVV10, optB88-vdW and RPBE are single points on those structures. optB88-vdW is close kin to rev-vdW-DF2, so their agreement shows little, and RPBE has no dispersion, so it binds large fragments too weakly. A star marks what is adsorbed. Each fragment is alone in its cell on a clean face, where a film that grows is crowded and rough. Energies are electronic, with no zero-point energy unless they say so. The slab is Al32Co32, with its lowest 32 atoms held, in a cell of 0.91 nm² by 25 Å, with a dipole correction. Its k-mesh is 2×2 shifted for structures and 3×3 shifted for energies, which are extrapolated from a Gaussian smearing of 0.2 eV. Each energy had a search for lower electronic states. rev-vdW-DF2's also tested for a magnet, and the other methods have spin only where it found one. Free molecules and solids were relaxed in rev-vdW-DF2 too, in cells and meshes of their own, and each method has one cutoff for them and the slab. Atoms count as bonded within 1.22 times the sum of their covalent radii plus 0.1 Å, and hollows of different stacking aren't told apart. Wavenumbers are with the slab held still, so by the reduced mass the stretch of a bond to one of its atoms is too low, by up to about half where that atom is much the lighter.", "search": "The learned potential PET-MAD relaxed 112 starts, which were made by docking it at random sites. It then tried 64 changes to the lowest. Another learned potential relaxed 144 more starts. DFT relaxed 5 of the proposed structures.", "known_errors": ["Against 9 binding energies of H, O and small molecules on Ru, Rh and Ir, derived from measurements, the mean absolute error was 0.33 eV (29% of the mean size) in rev-vdW-DF2, 0.49 (43%) in r²SCAN+rVV10, 0.33 (29%) in optB88-vdW and 0.29 (25%) in RPBE. In rev-vdW-DF2, all of them were too strong. RPBE's error is mostly that of NH₃ and two alkanes, which it binds too weakly or not at all. In rev-vdW-DF2, 7 differences between them of over 0.2 eV (0.61 on average) were 25% off, and 100% had the right sign. So rev-vdW-DF2 missed our pass mark (0.2 eV and 25%, with differences under 50% off and 85% right in sign). Trends between faces are barely tested. No measured case had a halogen, a precursor or a large ligand, or was on Mo or a compound.", "A random 75 early fragments were searched again, about three times as hard and from another seed. In rev-vdW-DF2 that found a state over 0.1 eV lower (3% of a mean formation energy) in 6 of them, by at most 0.8 eV. The larger ones among them had had about 50 to 65 starts on PET-MAD, where later ones have 112."], "first_starts_that_became_something_else_on_PET-MAD": {"CH3N(C)CH3* + H*": 31}, "formation_energy_eV": {"reaction": "3 CH4(g) + NH3(g) → CH3N(CH)CH3* + 4 H2(g)", "rev-vdW-DF2": 2.41, "r²SCAN+rVV10": 2.77, "optB88-vdW": 2.41, "RPBE": 3.9, "range": "1.49 eV, 52% of their mean size (0.36 eV without RPBE)", "signs": "agree"}, "in_rev-vdW-DF2": {"bonded": "C to 1 Al and 2 Co; N to 1 Al", "bonds_to_the_slab_Å": {"C1–Co(s)": [1.97, 1.97], "C1–Al(s)": [2.31], "N3–Al(s)": [2.04]}, "own_bonds_Å": {"C1–N3": 1.51, "N3–C4": 1.48, "N3–C8": 1.48}, "bader_charge_e": -0.75, "bader_charges_e": {"C1": -0.3, "N3": -1.12, "C4": 0.29, "C8": 0.29}, "work_function_eV": {"clean": 5.0, "with_it": 4.1}, "d_band_centre_of_the_bonded_atoms_when_clean_eV": -0.72, "largest_move_of_a_slab_atom_Å": 0.25, "poses_and_their_eV_above_it_on_the_structures_mesh": [["C to 1 Al and 2 Co; N to 1 Al", 0.0], ["C to 1 Al and 2 Co; N to 1 Co", 0.13], ["C to 1 Co", 0.14]], "structure_Å": "C1 0.00 0.00 1.38; H2 -0.65 0.46 2.15; N3 1.07 -0.76 2.12; C4 0.52 -1.84 2.98; H5 1.35 -2.46 3.36; H6 -0.04 -1.40 3.82; H7 -0.17 -2.46 2.39; C8 1.91 0.11 2.98; H9 2.28 0.96 2.40; H10 2.75 -0.47 3.37; H11 1.30 0.50 3.82; Al(s) 1.62 -1.15 0.20; Co(s) 0.60 1.16 -0.10; Co(s) -0.90 -0.95 -0.10"}, "doubts": ["Some of these results are doubtful; see the notes after them."], "notes_on_the_results": {"doubts": ["In DFT 2 of its 5 starts didn't stay whole, and the lowest of those became CH3N(C)CH3* + H*, so this minimum may be a high and short-lived one, whose energy is no guide to how strongly the face binds it."]}, "run_times": ["a search for a fragment's poses with the learned potential PET-MAD (75 atoms): 740 s on 16 vCPUs (AMD EPYC).", "relaxations with a learned potential, and not DFT (75 atoms): 24 s on one shared H100.", "rev-vdW-DF2 relaxation of a slab, 6 runs (64 to 75 atoms): 17 to 187 s each on 16 vCPUs (AMD EPYC).", "rev-vdW-DF2 single point on a slab, with a search for lower electronic states, 3 runs (64 to 75 atoms): 11 to 339 s each on 16 vCPUs (AMD EPYC).", "r²SCAN+rVV10 single point on a slab, with a search for lower electronic states, 2 runs (64 to 75 atoms): 66 to 157 s each on 16 vCPUs (AMD EPYC).", "optB88-vdW single point on a slab, with a search for lower electronic states, 2 runs (64 to 75 atoms): 23 to 53 s each on 16 vCPUs (AMD EPYC).", "RPBE single point on a slab, with a search for lower electronic states, 2 runs (64 to 75 atoms): 18 to 29 s each on 16 vCPUs (AMD EPYC).", "rev-vdW-DF2 force constants of an adsorbate by finite differences in the DFT code, 2 runs (75 atoms): 355 to 438 s each on 16 vCPUs (AMD EPYC)."]}